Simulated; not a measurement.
{"formula": "Rh3As2", "space_group": "P-4m2", "property": "Bader charges", "method": {"name": "r²SCAN, with Bader's analysis of the density", "program": "our DFT code", "known_error": "In our tests on over 100 crystals, our DFT code's and VASP's mean charges of an element differed by 0.01 e in the median, and by about 0.3 e at most, in perchlorates, where our DFT code's match a calculation with all the electrons."}, "notes": ["A Bader charge is not an oxidation state: in a salt it's usually smaller, and in an alloy it also counts how the atoms share the space.", "Our own script averages the atoms' charges, and gives any maximum of the density on a bond between two like atoms of a non-metal or metalloid to those atoms.", "Electrons between the atoms, as in an electride, count as an atom's unless the density has a maximum there."], "structure": {"cell": {"a": 3.469, "c": 6.42}, "sites": [["Rh", "1a", 0, 0, 0], ["Rh", "2g", 0, 0.5, 0.3668], ["As", "2g", 0, 0.5, 0.744]], "relaxed_in": "r²SCAN", "starting_structure": "a calculated one from the Alexandria database"}, "values": {"mean_charges_e": {"Rh": -0.08, "As": 0.12}, "mean_basin_volumes_Å3": {"Rh": 15.9, "As": 14.8}}, "ground_state": {"method": "r²SCAN", "program": "our DFT code", "energy_above_hull_meV_per_atom": 53, "magnetic_order": "none"}, "run_times": {"this_property": ["Our DFT code, r²SCAN single point with Bader charges (5 atoms, 1,152 k-points): 25 s on 4 vCPUs (AMD EPYC)."]}}